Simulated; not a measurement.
{"series": "Capture at the levels of N_O–v_O in β-Ga₂O₃", "what_changes": "the charge", "about": "These values are gathered from the members' own records, and the series may have further members that aren't given here. A pair of members is compared in the methods that have both. The methods disagree on it if two put it in opposite orders, each by more than any stated margin, and it's otherwise too close to tell if one is within that margin. Signs are counted likewise. A percentage is null where the mean size is within the margin. Agreement between methods doesn't show that they're right.", "quantities": [{"quantity": "the level above the valence band, in eV", "methods_and_checks": ["DFT, in supercells of 120 to 224 sites, with the screened hybrid HSE06, r²SCAN with 1/ε∞ of exact exchange (DD-r²SCAN), the middle-range hybrid HISS and plain r²SCAN. Each has its own band edges and its own curves, along the line between the two charges' minima. A small v is a vacancy. HSE06's levels passed their lab check, missing 55 measured ones, mostly in Si, Ge and GaN, by 0.13 eV on average (10% of the gap), while HISS's and r²SCAN's failed it. HSE06's differences within a host missed by 0.14 eV, nearly their own mean size, its only three in oxides were about 0.4 eV too shallow, and no gate oxide or silicon nitride was checked."], "members": [{"member": "(+3/+2)", "note": "It lies on site 2 of O's 3 kinds (4 Ga at a mean 2.01 Å in the crystal) and site 3 of O's 3 kinds (3 Ga at a mean 1.87 Å in the crystal). Its own record has further notes. It's outside the gap in r²SCAN.", "HSE06": 1.04, "DD-r²SCAN": 1.4, "HISS": 1.5, "r²SCAN": -0.01}, {"member": "(+1/0)", "note": "It lies on site 1 of O's 3 kinds (3 Ga at a mean 1.91 Å in the crystal) and site 2 of O's 3 kinds (4 Ga at a mean 2.01 Å in the crystal). 0 is never the stable charge. Its own record has further notes.", "HSE06": 3.5, "DD-r²SCAN": 4.18, "HISS": 4.2, "r²SCAN": 2.51}], "agreement": {"margin": 0.03, "all methods": {"on_each_member's_sign": {"disagree": 0}, "on_each_pair's_order": {"disagree": 0}}, "DD-r²SCAN against HSE06": {"on_each_member's_sign": {"disagree": 0}, "on_each_pair's_order": {"disagree": 0}, "mean_difference": 0.52, "mean_absolute_difference_as_percent_of_the_mean_size": 22.9, "mean_absolute_difference_in_changes_between_members_as_percent_of_their_mean_size": 13.0}, "HISS against HSE06": {"on_each_member's_sign": {"disagree": 0}, "on_each_pair's_order": {"disagree": 0}, "mean_difference": 0.58, "mean_absolute_difference_as_percent_of_the_mean_size": 25.6, "mean_absolute_difference_in_changes_between_members_as_percent_of_their_mean_size": 9.8}, "r²SCAN against HSE06": {"on_each_member's_sign": {"disagree": 0}, "on_each_pair's_order": {"disagree": 0}, "mean_difference": -1.02, "mean_absolute_difference_as_percent_of_the_mean_size": 44.9, "mean_absolute_difference_in_changes_between_members_as_percent_of_their_mean_size": 2.4}}}, {"quantity": "the mean of the two charges' relaxation energies, in eV", "methods_and_checks": ["DFT, in supercells of 120 to 224 sites, with the screened hybrid HSE06, r²SCAN with 1/ε∞ of exact exchange (DD-r²SCAN), the middle-range hybrid HISS and plain r²SCAN. Each has its own band edges and its own curves, along the line between the two charges' minima. A small v is a vacancy. These missed their lab check: 20 in HSE06, mostly in GaN, were too large by 0.17 eV on average (53% of their mean), as an offset and not a factor, though changes within a host were good to 28%."], "members": [{"member": "(+3/+2)", "note": "It lies on site 2 of O's 3 kinds (4 Ga at a mean 2.01 Å in the crystal) and site 3 of O's 3 kinds (3 Ga at a mean 1.87 Å in the crystal). Its own record has further notes. HSE06's, DD-r²SCAN's, HISS's and r²SCAN's rest on an extended curve.", "HSE06": 3.06, "DD-r²SCAN": 3.31, "HISS": 3.6, "r²SCAN": 2.5}, {"member": "(+1/0)", "note": "It lies on site 1 of O's 3 kinds (3 Ga at a mean 1.91 Å in the crystal) and site 2 of O's 3 kinds (4 Ga at a mean 2.01 Å in the crystal). 0 is never the stable charge. Its own record has further notes. HSE06's, DD-r²SCAN's, HISS's and r²SCAN's rest on an extended curve."}]}, {"quantity": "the classical barrier to capturing an electron, in eV, where the level is in the gap and the curves give one under 2.5", "methods_and_checks": ["DFT, in supercells of 120 to 224 sites, with the screened hybrid HSE06, r²SCAN with 1/ε∞ of exact exchange (DD-r²SCAN), the middle-range hybrid HISS and plain r²SCAN. Each has its own band edges and its own curves, along the line between the two charges' minima. A small v is a vacancy. These missed their lab check: half of 16 in HSE06 were 0.12 to 2.3 eV where the measured activation energy is under 0.09, so a high one doesn't show that the real capture is slow."], "members": [{"member": "(+3/+2)", "note": "It lies on site 2 of O's 3 kinds (4 Ga at a mean 2.01 Å in the crystal) and site 3 of O's 3 kinds (3 Ga at a mean 1.87 Å in the crystal). Its own record has further notes. HSE06's, DD-r²SCAN's and HISS's rest on an extended curve.", "HSE06": 0.04, "DD-r²SCAN": 0.0, "HISS": 0.03}, {"member": "(+1/0)", "note": "It lies on site 1 of O's 3 kinds (3 Ga at a mean 1.91 Å in the crystal) and site 2 of O's 3 kinds (4 Ga at a mean 2.01 Å in the crystal). 0 is never the stable charge. Its own record has further notes. HSE06's, DD-r²SCAN's, HISS's and r²SCAN's rest on an extended curve."}]}, {"quantity": "the classical barrier to capturing a hole, in eV, where the level is in the gap and the curves give one under 2.5", "methods_and_checks": ["DFT, in supercells of 120 to 224 sites, with the screened hybrid HSE06, r²SCAN with 1/ε∞ of exact exchange (DD-r²SCAN), the middle-range hybrid HISS and plain r²SCAN. Each has its own band edges and its own curves, along the line between the two charges' minima. A small v is a vacancy. These missed their lab check: half of 16 in HSE06 were 0.12 to 2.3 eV where the measured activation energy is under 0.09, so a high one doesn't show that the real capture is slow."], "members": [{"member": "(+3/+2)", "note": "It lies on site 2 of O's 3 kinds (4 Ga at a mean 2.01 Å in the crystal) and site 3 of O's 3 kinds (3 Ga at a mean 1.87 Å in the crystal). Its own record has further notes."}, {"member": "(+1/0)", "note": "It lies on site 1 of O's 3 kinds (3 Ga at a mean 1.91 Å in the crystal) and site 2 of O's 3 kinds (4 Ga at a mean 2.01 Å in the crystal). 0 is never the stable charge. Its own record has further notes."}]}]}